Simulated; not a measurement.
{"capacitor": "A film of tetragonal (P4mm) BaTiO₃ (001), 17 cation planes thick, ending in BaO, at −1% strain, between RuO₂-ended SrRuO₃(001) electrodes", "model": "It's a periodic stack at 0 K, which starts as one domain with abrupt, coherent interfaces, though the search may move their outermost anions. One slab of the electrode joins the film's top to the next image's bottom, which shorts the capacitor. The cell's area is 15.4 Å², each plane has 1 of the film's cations, and the electrodes are strained onto it. The strain is biaxial, and counted from the stress-free polar bulk. Below, the bulk is a crystal that is held at the film's lattice in the plane, and relaxed across it. All but three planes at each face of the film move sideways as one, so in its middle the octahedra can't tilt, nor the film polarise in its plane. Each electrode is centred on the fourfold axis of a simple perovskite's cell, and the stack is held to whatever symmetry it has.", "method": "Plane-wave PAW DFT in VASP 6.6.1 at 520 eV, with 6 irreducible k-points, Gaussian smearing of 0.15 eV and no spin. For each face the learned potential PET-MAD proposed structures, from the registries that keep a simple perovskite's fourfold axis, at one orientation of the electrode. The whole stack's atoms and its third cell vector were then relaxed in r²SCAN+rVV10, with PET-MAD proposing the steps. Every other method is a single point on that structure. A barrier is the distance from the Fermi level to the film's band edge, extrapolated to its outermost cations along the straight line of the electrostatic potential at its middle's atoms, whose slope is the field. In a polar (001) fluorite that line is fitted with a tail from each face, which falls to 31% a plane, so its field is the one that the middle would have without the faces' distortions. r²SCAN+rVV10's edges are those of a crystal that repeats the film's middle, on a Γ-centred mesh and without spin–orbit coupling. Each other method's edges are those, moved by its difference from r²SCAN+rVV10 in the bulk. r²SCAN+rVV10, PBEsol, LDA and RPBE, whose gaps are too small, are each self-consistent in the whole stack, as is TASK, whose gap is wider. The values with HSE06's edges keep r²SCAN+rVV10's potential and Fermi level in the stack. The polarisation is the Berry phase of the crystal that repeats the middle, and the displacement field adds the electrons' response to the film's field, by PBEsol's optical permittivity. A layer's offset is null where it lacks a fifth or more of the bulk's anions. A contact is a pair within 1.2 times the sum of its covalent radii, and isn't a bond where anions lie between two metals.", "known_errors": "These ideal interfaces miss our marks against measured ones, which are rough, oxidised and full of defects. Our 52 barriers with HSE06's edges are a mean of 0.6 eV (28%) off, counting three that we couldn't calculate as wholly wrong, and their changes between electrodes 0.47 eV (94%), with 71% of signs right. In GaN the Fermi level always came out too near the valence band, by up to 1.2 eV. In our own tests, HSE06 in the whole stack differed from its edges alone by a mean of 0.15 eV, and by up to 0.7 (25%). An electrode twice as thick moved two stacks' barriers by up to 0.07 eV (3%), and Quantum ESPRESSO matched VASP's PBEsol barriers to a mean of 0.01 eV (under 1%). The barriers' changes on switching also miss our mark. Eight are a mean of 0.7 eV (130%) from measured ones, which is worse than guessing no change. SrRuO₃'s screening length on BaTiO₃ is 2.1 and 3.4 times two measured ones. An electrode twice as thick moved two stacks' changes by 0.05 eV (14 and 10%). Faces of nearly the same energy can have very different barriers, and the search can miss a lower one. Between HfO₂, Hf₀.₅Zr₀.₅O₂ and ZrO₂ on one electrode, beyond the usual shift between those films, 30% of the barriers differed by over 0.25 eV (14% of their mean), and the worst by 2.5 eV, which can reverse the change on switching. So such a difference may come from the face that was found, and not from the film or electrode.", "numerical_checks": "The relaxation took 7 DFT points, and left a largest force of 0.027 eV/Å. A single point with spin ended with moments of up to 1.47 µB, on Ru, and an energy 1.120 eV a cell lower. A finer k-mesh moves PBEsol's barriers by up to 0.026 eV (1.4% of its gap), and the voltage across the film from -0.883 to -0.874 V (by 1%). Spin moves r²SCAN+rVV10's barriers by up to 0.109 eV (4.8% of its gap), and the voltage across the film from -0.987 to -0.894 V (by 9%).", "doubts": ["Some of these results are doubtful; see the notes after them."], "the_film's_bulk": {"lattice": "held at the film's in the plane", "atoms_in_its_cell": 5, "that_cell's_r²SCAN+rVV10_edges_A": [3.926, 3.926, 4.118], "angles_deg": [90.0, 90.0, 90.0], "gaps_eV": {"r²SCAN+rVV10": 2.26, "PBEsol": 1.85, "LDA": 1.8, "RPBE": 1.93, "TASK": 2.65, "HSE06": 3.37}, "the_polar_phase's_r²SCAN+rVV10_polarisation_across_the_film_uC_per_cm2": 39.5, "its_PBEsol_optical_permittivity": 5.45}, "the_electrodes": {"crystal": "cubic perovskite SrRuO₃", "face": "RuO₂-ended SrRuO₃(001)", "r²SCAN+rVV10_bulk_a_b_c_A": [3.919, 3.919, 3.919], "principal_strains_to_fit_the_film_percent": [0.2, 0.2], "atomic_planes": 7, "atoms_in_its_first_plane": {"Ru": 1, "O": 2}}, "on_switching": {"about": "The downward state is the upward one inverted. Each electrode keeps one registry in both polarities, but its bonding can change. The effective screening length is ε₀ times the barrier's change over the displacement field's, and is negative where that bonding outweighs the imperfect screening.", "either_electrode": {"electron_barrier_with_the_polarisation_pointing_away_less_towards_it_eV": {"r²SCAN+rVV10": 0.99, "PBEsol": 0.88, "LDA": 0.88, "RPBE": 0.91, "TASK": 1.09, "the_methods_agree_in_sign": "yes", "PBEsol_on_a_finer_k-mesh": 0.87, "r²SCAN+rVV10_with_spin": 0.89}, "r²SCAN+rVV10_effective_screening_length_A": 0.165}}, "polarised_upwards": {"outcome": "It stays polar, with 71% of the bulk's polarisation across its middle.", "between_the_outermost_cation_planes_A": 32.56, "barriers_at_the_bottom_and_top_eV": {"HSE06's edges on r²SCAN+rVV10's line-up": {"for_electrons": [1.58, 0.59], "for_holes": [1.78, 2.76]}, "r²SCAN+rVV10": {"for_electrons": [1.18, 0.19], "for_holes": [1.06, 2.04]}, "PBEsol": {"for_electrons": [0.86, -0.02], "for_holes": [0.96, 1.85]}, "LDA": {"for_electrons": [0.82, -0.06], "for_holes": [0.96, 1.84]}, "RPBE": {"for_electrons": [0.95, 0.03], "for_holes": [0.97, 1.88]}, "TASK": {"for_electrons": [1.39, 0.3], "for_holes": [1.24, 2.33]}, "PBEsol_on_a_finer_k-mesh": {"for_electrons": [0.88, 0.01], "for_holes": [0.95, 1.82]}, "r²SCAN+rVV10_with_spin": {"for_electrons": [1.07, 0.18], "for_holes": [1.16, 2.06]}}, "upward_field_in_the_film_MV_per_cm": {"r²SCAN+rVV10": -3.0, "PBEsol": -2.7, "LDA": -2.7, "RPBE": -2.8, "TASK": -3.4}, "r²SCAN+rVV10_in_the_middle": {"upward_polarisation_of_its_structure_at_no_field_uC_per_cm2": 28.0, "upward_displacement_field_uC_per_cm2": 26.5, "strain_across_the_film_percent": -1.2}, "r²SCAN+rVV10_cation_planes_from_the_bottom": {"height_A": [0.0, 2.08, 4.06, 6.16, 8.12, 10.23, 12.19, 14.3, 16.26, 18.37, 20.33, 22.44, 24.4, 26.51, 28.48, 30.56, 32.56], "cations'_offset_above_their_layer's_anions_A": [0.06, 0.11, 0.1, 0.11, 0.09, 0.12, 0.09, 0.12, 0.09, 0.12, 0.09, 0.12, 0.09, 0.12, 0.09, 0.1, 0.12], "that_offset_in_the_bulk_A": [0.16, 0.17, 0.16, 0.17, 0.16, 0.17, 0.16, 0.17, 0.16, 0.17, 0.16, 0.17, 0.16, 0.17, 0.16, 0.17, 0.16], "states_at_the_Fermi_level_per_eV_and_cation": [0.022, 0.015, 0.00071, 0.0004, 1e-05, 1.6e-05, 3e-07, 4.1e-07, 3.4e-08, 4e-06, 4.5e-07, 7.9e-05, 1e-05, 0.0014, 0.0007, 0.035, 0.025], "cations'_mean_Bader_charge_e": [1.57, 2.29, 1.56, 2.29, 1.56, 2.29, 1.56, 2.3, 1.56, 2.29, 1.56, 2.3, 1.56, 2.3, 1.56, 2.28, 1.56]}, "r²SCAN+rVV10_interfaces": {"bottom": {"outermost_cations_to_the_electrode's_first_plane_A": 2.1, "that_plane's_buckling_A": 0.09, "outermost_non-metals'_heights_beyond_those_cations_A": {"O": [0.06]}, "contacts_from_the_film_to_the_electrode": [{"pair": "O–Ru", "per_nm2": 6.5, "shortest_and_mean_A": [1.98, 1.98]}, {"pair": "Ba–O", "per_nm2": 26.0, "shortest_and_mean_A": [2.9, 2.9]}, {"pair": "Ba–Ru", "per_nm2": 26.0, "shortest_and_mean_A": [3.44, 3.44]}, {"pair": "Ba–Sr", "per_nm2": 6.5, "shortest_and_mean_A": [4.03, 4.03]}], "Bader_charge_of_the_electrode's_nearer_half_e_per_nm2": -1.0, "outermost_non-metals'_mean_Bader_charges_e": {"O": -1.18}, "search": "Of 2 structures relaxed on PET-MAD, no other was distinct and low enough to try in DFT."}, "top": {"outermost_cations_to_the_electrode's_first_plane_A": 1.98, "that_plane's_buckling_A": 0.02, "outermost_non-metals'_heights_beyond_those_cations_A": {"O": [-0.12]}, "contacts_from_the_film_to_the_electrode": [{"pair": "O–Ru", "per_nm2": 6.5, "shortest_and_mean_A": [2.09, 2.09]}, {"pair": "Ba–O", "per_nm2": 26.0, "shortest_and_mean_A": [2.79, 2.79]}, {"pair": "Ba–Ru", "per_nm2": 26.0, "shortest_and_mean_A": [3.4, 3.4]}, {"pair": "Ba–Sr", "per_nm2": 6.5, "shortest_and_mean_A": [3.97, 3.97]}], "Bader_charge_of_the_electrode's_nearer_half_e_per_nm2": -1.9, "outermost_non-metals'_mean_Bader_charges_e": {"O": -1.2}, "search": "Of 2 structures relaxed on PET-MAD, no other was distinct and low enough to try in DFT."}}, "r²SCAN+rVV10_structure": {"formula": "Ba9O36Ti8Ru4Sr3", "cell_A": [[3.926, 0.0, 0.0], [0.0, 3.926, 0.0], [0.0, 0.0, 48.453]], "atoms_x_y_z_A": "O 0.00 1.96 -6.05; O 1.96 0.00 -6.05; Ru 1.96 1.96 -6.02; O 1.96 1.96 -4.07; Sr 0.00 0.00 -4.03; O 0.00 1.96 -2.13; O 1.96 0.00 -2.13; Ru 1.96 1.96 -2.04; O 1.96 1.96 -0.06; Ba 0.00 0.00 0.00; O 1.96 0.00 1.97; O 0.00 1.96 1.97; Ti 1.96 1.96 2.08; O 1.96 1.96 3.96; Ba 0.00 0.00 4.06; O 1.96 0.00 6.04; O 0.00 1.96 6.04; Ti 1.96 1.96 6.16; O 1.96 1.96 8.03; Ba 0.00 0.00 8.12; O 1.96 0.00 10.11; O 0.00 1.96 10.11; Ti 1.96 1.96 10.23; O 1.96 1.96 12.10; Ba 0.00 0.00 12.19; O 1.96 0.00 14.18; O 0.00 1.96 14.18; Ti 1.96 1.96 14.30; O 1.96 1.96 16.17; Ba 0.00 0.00 16.26; O 1.96 0.00 18.25; O 0.00 1.96 18.25; Ti 1.96 1.96 18.37; O 1.96 1.96 20.24; Ba 0.00 0.00 20.33; O 1.96 0.00 22.32; O 0.00 1.96 22.32; Ti 1.96 1.96 22.44; O 1.96 1.96 24.31; Ba 0.00 0.00 24.40; O 1.96 0.00 26.39; O 0.00 1.96 26.39; Ti 1.96 1.96 26.51; O 1.96 1.96 28.38; Ba 0.00 0.00 28.48; O 1.96 0.00 30.46; O 0.00 1.96 30.46; Ti 1.96 1.96 30.56; O 1.96 1.96 32.44; Ba 0.00 0.00 32.56; Ru 1.96 1.96 34.53; O 0.00 1.96 34.55; O 1.96 0.00 34.55; O 1.96 1.96 36.51; Sr 0.00 0.00 36.53; O 0.00 1.96 38.48; O 1.96 0.00 38.48; Ru 1.96 1.96 38.49; O 1.96 1.96 40.45; Sr 0.00 0.00 40.47"}}, "notes_on_the_results": {"doubts": ["In this stack, spin moves r²SCAN+rVV10's barriers by up to 0.109 eV (4.8% of its gap), and the voltage across the film from -0.987 to -0.894 V (by 9%).", "In this stack, in r²SCAN+rVV10 a band edge at a face is within 0.3 eV of the Fermi level or past it, so carriers may spill into the film and screen it more than they would with the true gap."]}, "run_times": ["r²SCAN+rVV10 relaxation of the film's bulk crystal in VASP, 2 runs (5 atoms): 258 to 494 s each on 32 vCPUs (AMD EPYC).", "r²SCAN+rVV10, PBEsol, LDA, RPBE, TASK band edges of the film's bulk crystal in VASP (5 atoms): 57 s on 32 vCPUs (AMD EPYC).", "HSE06 band edges of the film's bulk crystal in VASP (5 atoms): 1,130 s on 32 vCPUs (AMD EPYC).", "r²SCAN+rVV10 Berry phases and PBEsol optical permittivity of the film's bulk crystal in VASP (5 atoms): 858 s on 32 vCPUs (AMD EPYC).", "r²SCAN+rVV10 relaxation of an electrode's bulk crystal in VASP (5 atoms): 482 s on 16 vCPUs (AMD EPYC).", "search for an interface's structure with the learned potential PET-MAD, 2 runs (35 atoms): 55 to 73 s each on 8 vCPUs (Intel Xeon).", "first relaxation of a capacitor with the learned potential PET-MAD (60 atoms): 20 s on 8 vCPUs (Intel Xeon).", "r²SCAN+rVV10 relaxation of a capacitor in VASP, with steps from PET-MAD (60 atoms): 1,409 s on 32 vCPUs (AMD EPYC).", "r²SCAN+rVV10 single point of a capacitor in VASP, with Bader charges by critic2 (60 atoms): 409 s on 32 vCPUs (AMD EPYC).", "PBEsol, LDA, RPBE single points of a capacitor in VASP (60 atoms): 364 s on 32 vCPUs (AMD EPYC).", "PBEsol single point of a capacitor in VASP (60 atoms): 569 s on 32 vCPUs (Intel Xeon).", "r²SCAN+rVV10 single point of a capacitor with spin in VASP (60 atoms): 1,177 s on 32 vCPUs (AMD EPYC).", "TASK single point of a capacitor in VASP (60 atoms): 397 s on 32 vCPUs (AMD EPYC).", "r²SCAN+rVV10 band edges and Berry phase of a crystal that repeats the film's middle in VASP (5 atoms): 84 s on 32 vCPUs (AMD EPYC)."]}